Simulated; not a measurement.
{"material": "amorphous SiO₂/largely crystalline HfO₂ with an oxide layer of Sr, at 3.6×10¹⁴ cations/cm²", "family": "thinner and thicker dipole layers between amorphous silica and largely crystalline hafnia", "design": {"dopant": "Sr", "codopant": null, "share": 50, "cations": 4}, "added_cations_1e14_per_cm2": {"Sr": 3.63}, "method": "Learned potentials made this structure. NEP89 quenched the two films, and PET-MAD relaxed them, and then, with every mass set to 25 u, melted the middle of the stack at 5000 K, held it at 3200 K for 4.5 ps, cooled it to 1400 K in 9 ps and then to 100 K, and relaxed it. r²SCAN at 500 eV (PAW, Γ point, dipole correction) then relaxed it for up to 12 steps, towards 0.12 eV/Å. Atoms tagged 0 stayed where the potentials put them, and those tagged 2 moved as one body. The undoped stacks' and crystalline oxides' values were calculated beforehand in the DFT code, with the same PAW files. A threshold shift is the vacuum step of a blank, which is the same stack with a layer of HfO₂, less this stack's. The blank's layer has as many cations as this one. What HSE06 adds to the blank is taken from a blank with eight. No cell was tested for whether bonds still join the silica to the hafnia.", "check_against_measurements": "At this dose the method failed its check. With La, Al and Y, mean shifts from the blank were 0.165 V off, where predicting no shift gives 0.166, though the three came out in the measured order. From the stack with no layer, which wasn't the check's zero, they were 0.05 V off. The measured values were interpolated or scaled from other doses, and the other elements and quantities are unchecked at this one. Measured with Sr alone, in other stacks: the most negative of five caps of unknown dose (Kirsch et al., Applied Physics Letters, 2008), whose shifts were 0.25 to 0.6 V in size (Sivasubramani et al., VLSI Symposium 2007).", "limits": "There is no silicon channel, gate metal or fixed charge, and the layer was put at the interface by hand. The potentials have no explicit long-range electrostatics. PET-MAD's energies favour large dipoles more than r²SCAN's do, so it probably exaggerates differences between layers. The slab's free faces can set its gap. The melt's height is fixed by an assumed volume for each oxide, which the added thickness mostly repeats.", "note": "This is one small glass. Its step scatters from glass to glass by 0.6 to 1.2 V, depending on the layer, so only the mean of many is a prediction. A state's shares are as the DFT code divides it among the atoms, and another division would give other shares.", "zero_of_the_shifts": "The blank only adds HfO₂ to HfO₂, which should shift nothing, yet its vacuum step lies 0.21 ± 0.05 V from that of the stack with no layer, for an unknown cause. So the zero of these shifts is unsure by about that much, and those from the blank were mostly more negative than the measured ones.", "threshold_shift_of_all_cells_V": {"mean": -0.639, "standard_error": 0.076, "cells": 128, "mean_from_the_stack_with_no_layer": -0.425}, "r2SCAN": {"vacuum_step_hafnia_less_silica_eV": -0.41, "slab_gap_eV": 4.222, "highest_filled_state_shares": {"O": 0.94, "Si": 0.0, "Hf": 0.04, "Sr": 0.01}, "lowest_empty_state_shares": {"O": 0.55, "Si": 0.11, "Hf": 0.31, "Sr": 0.04}, "threshold_shift_V": -1.185, "largest_force_left_eV_per_angstrom": 0.113, "dopants": {"Sr": {"effective_coordination_number": 4.85, "oxygen_bond_angstrom": 2.504, "share_of_its_oxygens_on_Si": 0.44, "share_of_its_oxygens_on_Hf": 0.72}}, "Si_O_Si_bridges": 45, "oxygens_on_one_Si": 6, "O_O_bonds": 0}, "structure_from_the_learned_potentials": {"cell_angstrom": [10.5, 10.5, 28.0], "elements": "O O Si O O O O O O Si Si O Si Si Si O O O Si O O O Si O O O Si Si O O Si O O O Si O Si O O Si O O O O O Si O Si O Si Si O O Si Si Si O O O O O Si O O O O Si Si O O O O Hf O O Hf Hf O O Hf O O O Hf O O O O O O O O O Hf O O O Hf Hf O O Hf O Hf O O Hf O Hf O Hf O O O Hf O Hf Hf O O O O O Hf Hf O Hf Hf Hf Hf O O O O O O Hf O O O O Hf O O O O Sr O Sr Sr Sr O", "tags": "01111011100000101111101111100001011011100010001001100011011011101101010121122121111122211211222211222111122221212111122222112112111111221122222211111111", "positions_angstrom": [[4.499, 5.243, 8.163], [1.734, 2.252, 9.918], [6.478, 6.636, 11.466], [9.272, 8.764, 14.17], [3.705, 10.295, 13.545], [5.368, 9.921, 7.993], [6.526, 6.098, 12.952], [0.107, 0.152, 9.866], [10.372, 6.145, 10.422], [0.792, 3.009, 8.814], [7.914, 2.068, 6.539], [8.447, 5.785, 8.672], [2.76, 0.124, 5.799], [0.438, 2.083, 6.029], [9.034, 6.801, 9.777], [2.792, 8.955, 5.385], [9.427, 4.315, 12.03], [9.378, 8.318, 9.262], [0.118, 5.515, 11.894], [10.26, 8.846, 11.672], [1.321, 9.05, 13.737], [0.823, 3.657, 5.644], [3.981, 8.082, 10.749], [6.086, 1.07, 10.008], [8.173, 10.195, 10.767], [7.915, 2.229, 11.524], [1.038, 1.083, 10.829], [3.788, 9.513, 8.186], [1.086, 4.467, 8.095], [6.609, 2.054, 5.534], [2.963, 7.455, 6.216], [3.558, 6.69, 10.076], [4.731, 3.863, 5.909], [5.527, 7.972, 11.239], [4.42, 5.348, 9.784], [4.02, 1.155, 5.38], [2.999, 4.097, 12.144], [3.805, 7.851, 16.718], [7.967, 7.006, 10.959], [8.201, 5.135, 7.215], [9.337, 1.757, 5.786], [6.716, 5.608, 6.646], [10.491, 1.865, 11.872], [8.079, 3.522, 7.243], [2.84, 0.066, 7.418], [6.01, 0.874, 8.408], [5.916, 5.519, 10.393], [5.057, 2.26, 6.066], [9.622, 5.495, 6.445], [9.394, 2.9, 11.202], [7.082, 0.768, 11.258], [3.342, 8.028, 7.693], [1.396, 0.926, 5.338], [5.08, 5.308, 6.634], [2.518, 9.582, 12.769], [10.394, 8.301, 13.201], [7.493, 1.018, 7.73], [1.982, 0.183, 11.718], [3.831, 4.846, 13.342], [1.676, 6.366, 6.233], [3.705, 4.174, 10.648], [5.281, 0.106, 13.915], [9.855, 3.13, 9.662], [4.261, 6.503, 5.836], [3.656, 9.367, 9.803], [0.049, 6.656, 13.035], [0.707, 5.04, 6.582], [9.578, 9.495, 10.375], [0.707, 1.94, 7.611], [2.932, 2.628, 12.82], [5.08, 1.998, 7.679], [6.27, 0.272, 12.553], [9.079, 4.756, 21.122], [5.469, 7.634, 18.706], [0.398, 5.112, 16.953], [3.827, 2.17, 22.228], [7.327, 2.171, 22.23], [5.26, 1.638, 14.433], [5.576, 6.119, 22.603], [2.292, 9.159, 17.266], [9.12, 3.471, 14.994], [2.027, 3.288, 15.366], [7.389, 5.146, 16.963], [3.775, 6.483, 18.473], [0.323, 8.893, 20.846], [9.08, 3.314, 22.652], [3.827, 8.892, 20.844], [1.862, 7.54, 18.381], [3.71, 5.139, 17.025], [3.831, 6.171, 20.644], [3.988, 2.649, 16.893], [2.132, 10.21, 18.99], [7.322, 8.891, 20.845], [9.072, 10.005, 21.13], [7.325, 6.172, 20.644], [9.073, 0.871, 22.602], [9.142, 7.469, 18.294], [9.098, 3.94, 16.876], [5.575, 10.009, 21.133], [7.332, 3.642, 20.836], [2.076, 3.312, 22.646], [0.196, 6.257, 18.593], [3.817, 10.424, 16.988], [3.906, 3.124, 14.643], [9.131, 4.913, 18.992], [0.328, 6.173, 20.643], [5.58, 4.759, 21.121], [5.576, 0.874, 22.609], [0.324, 7.416, 22.233], [9.095, 0.185, 18.919], [3.826, 7.417, 22.232], [2.067, 5.048, 19.034], [9.071, 8.56, 22.657], [5.573, 5.102, 18.917], [0.434, 0.947, 18.467], [3.054, 8.241, 12.057], [7.262, 6.558, 18.386], [0.326, 2.169, 22.226], [2.075, 6.117, 22.599], [3.83, 3.641, 20.834], [2.076, 0.87, 22.6], [0.323, 0.922, 20.643], [6.89, 7.661, 16.682], [7.212, 1.057, 18.537], [7.322, 7.416, 22.234], [5.526, 4.181, 15.305], [5.733, 3.812, 17.331], [2.075, 10.004, 21.128], [5.561, 9.107, 17.088], [2.096, 3.8, 17.307], [5.648, 9.397, 14.908], [5.566, 2.342, 18.831], [2.114, 2.251, 18.653], [7.078, 10.444, 16.95], [3.833, 0.922, 20.645], [2.075, 8.56, 22.655], [3.908, 1.26, 18.516], [0.647, 10.205, 16.8], [7.323, 0.922, 20.646], [0.328, 3.642, 20.832], [5.572, 8.563, 22.662], [2.079, 4.756, 21.121], [9.076, 6.119, 22.601], [5.578, 3.316, 22.647], [7.565, 2.671, 17.394], [5.526, 10.285, 18.975], [5.026, 6.627, 14.763], [1.501, 4.723, 11.932], [7.24, 3.876, 13.619], [0.365, 1.916, 14.53], [8.892, 9.022, 16.4], [10.481, 2.464, 17.279]]}, "structure_after_r2SCAN": {"cell_angstrom": [10.5, 10.5, 28.0], "elements": "O O Si O O O O O O Si Si O Si Si Si O O O Si O O O Si O O O Si Si O O Si O O O Si O Si O O Si O O O O O Si O Si O Si Si O O Si Si Si O O O O O Si O O O O Si Si O O O O Hf O O Hf Hf O O Hf O O O Hf O O O O O O O O O Hf O O O Hf Hf O O Hf O Hf O O Hf O Hf O Hf O O O Hf O Hf Hf O O O O O Hf Hf O Hf Hf Hf Hf O O O O O O Hf O O O O Hf O O O O Sr O Sr Sr Sr O", "tags": "01111011100000101111101111100001011011100010001001100011011011101101010121122121111122211211222211222111122221212111122222112112111111221122222211111111", "positions_angstrom": [[4.499, 5.243, 8.163], [1.745, 2.286, 9.917], [6.511, 6.779, 11.381], [9.279, 8.784, 14.145], [3.649, 10.556, 13.615], [5.368, 9.921, 7.993], [6.536, 6.36, 12.899], [0.096, 0.221, 9.87], [10.416, 6.238, 10.341], [0.792, 3.009, 8.814], [7.914, 2.068, 6.539], [8.447, 5.785, 8.672], [2.76, 0.124, 5.799], [0.438, 2.083, 6.029], [9.063, 6.863, 9.711], [2.792, 8.955, 5.385], [9.451, 4.407, 11.952], [9.378, 8.398, 9.221], [0.139, 5.613, 11.817], [10.273, 8.91, 11.653], [1.354, 9.096, 13.711], [0.823, 3.657, 5.644], [4.023, 8.174, 10.752], [6.081, 1.13, 9.985], [8.17, 10.26, 10.776], [7.926, 2.319, 11.473], [1.033, 1.138, 10.836], [3.788, 9.513, 8.186], [1.086, 4.467, 8.095], [6.609, 2.054, 5.534], [2.963, 7.455, 6.216], [3.58, 6.754, 10.133], [4.731, 3.863, 5.909], [5.615, 8.122, 11.05], [4.433, 5.41, 9.781], [4.02, 1.155, 5.38], [3.013, 4.23, 12.084], [3.864, 8.501, 16.61], [8.022, 7.067, 10.908], [8.201, 5.135, 7.215], [9.337, 1.757, 5.786], [6.716, 5.608, 6.646], [10.496, 1.953, 11.866], [8.079, 3.522, 7.243], [2.84, 0.066, 7.418], [6.01, 0.874, 8.408], [5.932, 5.603, 10.379], [5.057, 2.26, 6.066], [9.622, 5.495, 6.445], [9.405, 2.973, 11.166], [7.092, 0.868, 11.223], [3.342, 8.028, 7.693], [1.396, 0.926, 5.338], [5.08, 5.308, 6.634], [2.556, 9.718, 12.809], [10.419, 8.361, 13.183], [7.493, 1.018, 7.73], [1.996, 0.244, 11.703], [3.899, 5.079, 13.159], [1.676, 6.366, 6.233], [3.72, 4.203, 10.59], [5.244, 0.46, 13.85], [9.848, 3.151, 9.622], [4.261, 6.503, 5.836], [3.603, 9.414, 9.79], [0.089, 6.724, 12.978], [0.707, 5.04, 6.582], [9.573, 9.554, 10.368], [0.707, 1.94, 7.611], [2.877, 2.83, 12.877], [5.08, 1.998, 7.679], [6.218, 0.458, 12.493], [9.12, 5.49, 20.958], [5.524, 8.297, 18.59], [0.431, 5.798, 16.791], [3.868, 2.903, 22.064], [7.368, 2.904, 22.066], [5.275, 2.017, 14.277], [5.618, 6.852, 22.439], [2.328, 9.843, 17.056], [9.134, 3.99, 14.866], [2.071, 3.927, 15.257], [7.396, 5.808, 16.777], [3.822, 7.163, 18.308], [0.364, 9.627, 20.682], [9.121, 4.048, 22.488], [3.868, 9.626, 20.679], [1.881, 8.241, 18.182], [3.801, 5.784, 16.869], [3.872, 6.904, 20.48], [4.03, 3.271, 16.768], [2.168, 10.891, 18.793], [7.363, 9.625, 20.681], [9.113, 10.739, 20.965], [7.366, 6.906, 20.48], [9.114, 1.604, 22.438], [9.206, 8.182, 18.137], [9.133, 4.638, 16.687], [5.616, 10.742, 20.968], [7.373, 4.376, 20.672], [2.117, 4.045, 22.482], [0.243, 6.97, 18.424], [3.871, 11.078, 16.816], [3.962, 3.538, 14.611], [9.135, 5.654, 18.818], [0.369, 6.906, 20.479], [5.621, 5.492, 20.957], [5.617, 1.607, 22.445], [0.365, 8.149, 22.068], [9.151, 0.865, 18.744], [3.867, 8.15, 22.068], [2.114, 5.764, 18.862], [9.112, 9.294, 22.493], [5.625, 5.779, 18.774], [0.484, 1.648, 18.304], [3.259, 8.417, 12.149], [7.345, 7.206, 18.253], [0.367, 2.903, 22.062], [2.116, 6.85, 22.435], [3.871, 4.374, 20.67], [2.117, 1.604, 22.435], [0.364, 1.655, 20.479], [6.988, 8.322, 16.599], [7.268, 1.718, 18.369], [7.363, 8.15, 22.069], [5.596, 4.619, 15.174], [5.79, 4.454, 17.225], [2.116, 10.737, 20.963], [5.616, 9.728, 16.995], [2.119, 4.489, 17.173], [5.714, 9.811, 14.85], [5.613, 3.0, 18.682], [2.167, 2.936, 18.506], [7.107, 11.118, 16.773], [3.874, 1.655, 20.481], [2.116, 9.293, 22.491], [3.95, 1.91, 18.362], [0.725, 10.977, 16.553], [7.364, 1.656, 20.482], [0.369, 4.375, 20.668], [5.614, 9.297, 22.497], [2.12, 5.489, 20.957], [9.117, 6.852, 22.437], [5.619, 4.05, 22.483], [7.648, 3.357, 17.301], [5.573, 10.964, 18.822], [5.188, 7.099, 14.724], [1.513, 4.814, 11.831], [7.21, 4.122, 13.496], [0.469, 2.49, 14.477], [8.938, 9.685, 16.225], [10.532, 3.199, 17.177]]}, "run_times": ["melt and quench of 2 cells with the learned potential PET-MAD, 64 runs (152 atoms): 2,214 to 6,472 s each on 4 vCPUs (AMD EPYC, Intel Xeon).", "r²SCAN relaxation, 128 runs (152 atoms): 79 to 532 s each on 16 vCPUs (AMD EPYC, Intel Xeon).", "HSE06 single point, 4 runs (152 atoms): 392 to 471 s each on 16 vCPUs (AMD EPYC)."]}